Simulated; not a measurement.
{"material": "ZrO2 with Nd on 6.25% of the cation sites and compensating vacancies on 1.56% of the O sites, as a (001) film at +2% biaxial strain", "wanted": "its permittivity, stiffness and piezoelectric constants", "series": ["ZrO2 with 2 X on cation sites and 1 anion vacancy, in a cell of 32 formula units, as a (001) film at +2% strain: the element X changes", "Fluorite oxides with 2 Nd on cation sites and 1 anion vacancy, in a cell of 32 formula units, as a (001) film at +2% strain: the host changes", "ZrO2 with 2 Nd on cation sites and 1 anion vacancy, in a cell of 32 formula units, as a (001) film: the strain changes"], "method": "Plane-wave PAW DFT in our DFT code, at 0 K, in a neutral periodic cell of 32 formula units, Zr30Nd2O63, with a smooth cutoff centred at 570 eV (510 in HSE06). Structures were searched with the learned potential PET-MAD, and relaxed on the forces of r²SCAN+rVV10. The cations are in one fixed quasi-random arrangement. Vacancies and guest anions are on the lowest sites that a search of each stress-free phase found. The search for the tetragonal phase leans against forms in which Hf and Zr lose their eighth bond, so such a form can lie lower. The film is a bulk cell with no surfaces, whose plane is held at this strain from the same composition's stress-free polar phase (positive is tensile). It can stretch and shear out of that plane. The other phases are clamped to that plane, each in the lowest of the orientations that fit it best. One that wasn't found may last in an orientation that fits less well. The 4f shell of Nd is held in the core. Values in r²SCAN, PBEsol and LDA are each relaxed again in that functional, on its own lattice. Gaps are between the last filled and the first empty level on four k-points that include Γ, after a search for lower electronic states, and HSE06's are on the r²SCAN+rVV10 structures. Optical permittivities and Born charges are by perturbation theory, on k-points that our DFT code refines. The ions' harmonic response, the stiffness and the Berry phases are by finite differences on the k-point (¼, ¼, ¼).", "definitions": "Permittivities are relative and at fixed strain, stiffnesses are at fixed field, and piezoelectric constants are the proper ones. All are those of one domain, with no part from moving walls, hopping defects or a change of phase. Axes 1, 2 and 3 are x, y and z, which lie along or near each cell's a, b and c. In the polar phase a is the long axis, and c points along the polarisation as counted from the fluorite structure. The tetragonal phase has a cell like the fluorite's, and its fourfold axis is that of its largest shift, which is usually a. d33f is along the normal of the film, with the plane across it clamped. A mean is a third of the trace. Stiffnesses are the slopes of the stress in the strained state, and C13 is that of σ3. The effective polar frequency is that at which one vibration with all the Born charges' strength would give the ions' part of the permittivity. The shifts are means along axis 3, for a field or a strain along it, and linearity is tested only there. Coordinations are Hoppe's effective ones.", "known_errors": ["Mean errors of r²SCAN+rVV10 against measurements at room temperature, with marks that were set beforehand: monoclinic and polar fluorites' static permittivity, 17% on 4 values (mark 25%); bulk yttria-stabilised zirconia's static permittivity, 21% on 4 values (mark 20%) and 44% on 1 change with doping, which misses; doped tetragonal and cubic films' static permittivity, 41% on 6 values (mark 25%), which misses; yttria-stabilised zirconia's optical permittivity, 9% on 1 value (mark 10%).", "For HfO2 and its alloys alone, the sizes were off by these amounts: static permittivity −31 to +145% (8 values).", "For ZrO2 and its alloys alone, the sizes were off by these amounts: static permittivity −11 to +27% (6 values); optical permittivity +9% (1 value).", "Laboratories differ by up to about half on these permittivities. Stiffnesses, piezoelectric constants, strained films and uncompensated vacancies weren't checked against measurements.", "Against denser k-meshes, in one or two doped cells, the semilocal permittivities, stiffnesses and e33 moved by 0.2% at most, and the shears' e by under 2%, but the one k-point splits tetragonal HfO2's two equal principal values by up to 6%.", "In 16 polar cells VASP, along our DFT code's patterns of shifts, differed on average by 2.9% in the ions' part of ε33, 3.7% in e33 and 0.6% in C33.", "In 3 doped hafnias, the standard deviation between two or three quasi-random arrangements was 0 to 2% in the monoclinic phase's mean static permittivity, 1 to 5% in the polar one's, 18 to 39% in the tetragonal one's and 7 to 43% in e33.", "In 5 doped zirconias, the standard deviation between two or three quasi-random arrangements was 0 to 1% in the monoclinic phase's mean static permittivity, 1 to 10% in the polar one's, 2 to 7% in the tetragonal one's and 3 to 32% in e33."], "doubts": ["Some of these results are doubtful; see the notes after them."], "phases": {"polar orthorhombic (Pca2₁)": {"mean_static_permittivity": {"r²SCAN+rVV10": 28.3, "r²SCAN": 29.6, "PBEsol": 29.8, "LDA": 27.3}, "static_permittivity_normal_to_the_film": {"r²SCAN+rVV10": 30.6, "r²SCAN": 32.2, "PBEsol": 31.5, "LDA": 28.9}, "static_permittivity_11_22_33": {"r²SCAN+rVV10": [22.8, 31.4, 30.6], "r²SCAN": [23.0, 33.6, 32.2], "PBEsol": [24.2, 33.7, 31.5], "LDA": [22.9, 30.2, 28.9]}, "mean_optical_permittivity": {"r²SCAN+rVV10": 4.98, "r²SCAN": 4.95, "PBEsol": 5.44, "LDA": 5.43}, "e33_C_per_m2": {"r²SCAN+rVV10": -2.25, "r²SCAN": -2.16, "PBEsol": -2.14, "LDA": -2.29}, "e31_C_per_m2": {"r²SCAN+rVV10": -2.9, "r²SCAN": -3.42, "PBEsol": -2.75, "LDA": -2.03}, "e32_C_per_m2": {"r²SCAN+rVV10": -2.21, "r²SCAN": -2.3, "PBEsol": -2.1, "LDA": -1.9}, "e15_C_per_m2": {"r²SCAN+rVV10": -0.56, "r²SCAN": -0.67, "PBEsol": -0.57, "LDA": -0.41}, "e24_C_per_m2": {"r²SCAN+rVV10": 0.51, "r²SCAN": 0.45, "PBEsol": 0.55, "LDA": 0.59}, "d33f_pm_per_V": {"r²SCAN+rVV10": -7.02, "r²SCAN": -6.74, "PBEsol": -6.89, "LDA": -7.19}, "C11_C22_C33_GPa": {"r²SCAN+rVV10": [230, 335, 324], "r²SCAN": [184, 328, 325], "PBEsol": [229, 325, 314], "LDA": [290, 348, 322]}, "C23_C13_C12_GPa": {"r²SCAN+rVV10": [102, 69, 69], "r²SCAN": [100, 54, 50], "PBEsol": [102, 72, 72], "LDA": [111, 95, 101]}, "C44_C55_C66_GPa": {"r²SCAN+rVV10": [76, 57, 86], "r²SCAN": [73, 44, 78], "PBEsol": [72, 53, 83], "LDA": [77, 67, 95]}, "gap_eV": {"r²SCAN+rVV10": 3.71, "r²SCAN": 3.78, "PBEsol": 3.31, "LDA": 3.27, "HSE06": 4.79}, "lattice_constants_A": {"r²SCAN+rVV10": [5.401, 5.185, 5.062], "r²SCAN": [5.417, 5.198, 5.081], "PBEsol": [5.385, 5.175, 5.048], "LDA": [5.339, 5.14, 5.001]}, "what_explains_them_in_r²SCAN+rVV10": {"angles_deg": [89.7, 90.0, 90.0], "volume_per_cation_site_A3": 35.44, "density_g_per_cm3": 5.905, "by_element": {"Nd": {"coordination": 6.5, "bond_A": 2.367, "bader_charge_e": 2.21, "mean_born_charge_e": 4.15, "shift_against_O_pm_per_MV_per_cm": 1.29, "shift_against_O_pm_per_percent_of_strain": -2.59}, "Zr": {"coordination": 6.4, "bond_A": 2.152, "bader_charge_e": 2.69, "mean_born_charge_e": 5.34, "shift_against_O_pm_per_MV_per_cm": 1.12, "shift_against_O_pm_per_percent_of_strain": -1.5}, "O": {"coordination": 3.3, "bond_A": 2.159, "bader_charge_e": -1.35, "mean_born_charge_e": -2.68}}, "mean_stress_in_the_plane_GPa": 7.4, "anions'_mean_polar_shift_A": 0.247, "vacancies'_and_guest_anions'_sites": [{"what": "anion vacancy", "bonded_sites": ["Nd", "Zr", "Zr"], "nearest_dopant_A": 2.1}], "effective_polar_frequency_per_cm": 274, "ions'_part_of_the_permittivity_33": {"linear": 25.7, "between fields of ±1 MV/cm": 25.7}, "with_the_ions_clamped": {"e33_C_per_m2": 0.56, "C33_GPa": 393}, "ions'_part_of_e33_C_per_m2": {"linear": -2.81, "between strains of ±0.5%": -2.81}}}, "tetragonal (P4₂/nmc)": {"orientation": "It has its fourfold axis in the film's plane.", "mean_static_permittivity": {"r²SCAN+rVV10": 33.3, "r²SCAN": 32.0}, "static_permittivity_normal_to_the_film": {"r²SCAN+rVV10": 38.8, "r²SCAN": 36.8}, "static_permittivity's_principal_values": {"r²SCAN+rVV10": [20.0, 35.0, 44.8], "r²SCAN": [19.5, 33.3, 43.3]}, "mean_optical_permittivity": {"r²SCAN+rVV10": 4.89, "r²SCAN": 4.84}, "gap_eV": {"r²SCAN+rVV10": 4.26, "r²SCAN": 4.37, "HSE06": 5.37}, "lattice_constants_A": {"r²SCAN+rVV10": [5.401, 5.185, 5.092], "r²SCAN": [5.417, 5.198, 5.118]}, "share_of_Hf_and_Zr_with_eight_bonds_of_those_that_vacancies_allow": {"r²SCAN+rVV10": 0.11, "r²SCAN": 0.08}, "no_value": {"PBEsol": "It distorted past our own limits for counting it as that phase. It ended 0.33 Å rms from the pure tetragonal phase, with 1 atom over 0.7 Å from its sites, and 32% of the way to the polar phase.", "LDA": "It distorted past our own limits for counting it as that phase. It ended 0.32 Å rms from the pure tetragonal phase, with 1 atom over 0.7 Å from its sites, and 31% of the way to the polar phase."}, "what_explains_them_in_r²SCAN+rVV10": {"angles_deg": [90.8, 93.0, 90.0], "volume_per_cation_site_A3": 35.6, "density_g_per_cm3": 5.879, "by_element": {"Nd": {"coordination": 7.5, "bond_A": 2.403, "bader_charge_e": 2.23, "mean_born_charge_e": 4.12, "shift_against_O_pm_per_MV_per_cm": 0.92}, "Zr": {"coordination": 6.1, "bond_A": 2.135, "bader_charge_e": 2.68, "mean_born_charge_e": 5.31, "shift_against_O_pm_per_MV_per_cm": 1.52}, "O": {"coordination": 3.1, "bond_A": 2.146, "bader_charge_e": -1.35, "mean_born_charge_e": -2.66}}, "mean_stress_in_the_plane_GPa": 4.6, "anions'_mean_tetragonal_shift_along_a_b_c_A": [0.34, 0.0, 0.03], "vacancies'_and_guest_anions'_sites": [{"what": "anion vacancy", "bonded_sites": ["Zr", "Zr", "Zr", "Zr"], "nearest_dopant_A": 4.4}], "effective_polar_frequency_per_cm": 247, "ions'_part_of_the_permittivity_33": {"linear": 33.8, "between fields of ±1 MV/cm": 33.8}}}, "monoclinic (P2₁/c)": {"orientation": "It has its long axis (when stress-free) in the film's plane and its twofold axis in the film's plane.", "mean_static_permittivity": {"r²SCAN+rVV10": 20.2, "r²SCAN": 20.6, "PBEsol": 20.8, "LDA": 19.6}, "static_permittivity_normal_to_the_film": {"r²SCAN+rVV10": 22.9, "r²SCAN": 23.2, "PBEsol": 23.6, "LDA": 22.2}, "static_permittivity's_principal_values": {"r²SCAN+rVV10": [17.1, 20.5, 22.9], "r²SCAN": [17.5, 21.1, 23.2], "PBEsol": [17.7, 21.2, 23.6], "LDA": [16.6, 19.9, 22.3]}, "mean_optical_permittivity": {"r²SCAN+rVV10": 4.81, "r²SCAN": 4.78, "PBEsol": 5.22, "LDA": 5.21}, "gap_eV": {"r²SCAN+rVV10": 3.84, "r²SCAN": 3.92, "PBEsol": 3.41, "LDA": 3.35, "HSE06": 4.9}, "lattice_constants_A": {"r²SCAN+rVV10": [5.401, 5.185, 5.182], "r²SCAN": [5.417, 5.198, 5.195], "PBEsol": [5.385, 5.175, 5.176], "LDA": [5.339, 5.14, 5.137]}, "what_explains_them_in_r²SCAN+rVV10": {"angles_deg": [90.0, 99.2, 90.0], "volume_per_cation_site_A3": 35.81, "density_g_per_cm3": 5.845, "by_element": {"Nd": {"coordination": 6.2, "bond_A": 2.316, "bader_charge_e": 2.2, "mean_born_charge_e": 4.17, "shift_against_O_pm_per_MV_per_cm": 0.92}, "Zr": {"coordination": 6.6, "bond_A": 2.139, "bader_charge_e": 2.68, "mean_born_charge_e": 5.28, "shift_against_O_pm_per_MV_per_cm": 0.7}, "O": {"coordination": 3.4, "bond_A": 2.147, "bader_charge_e": -1.35, "mean_born_charge_e": -2.64}}, "mean_stress_in_the_plane_GPa": -0.1, "vacancies'_and_guest_anions'_sites": [{"what": "anion vacancy", "bonded_sites": ["Nd", "Zr", "Zr"], "nearest_dopant_A": 2.1}], "effective_polar_frequency_per_cm": 336, "ions'_part_of_the_permittivity_33": {"linear": 18.0, "between fields of ±1 MV/cm": 18.0}}}}, "changes": {"from": "ZrO2 with Nd on 6.25% of the cation sites and compensating vacancies on 1.56% of the O sites, as a (001) film at 0% biaxial strain", "the polar phase's static permittivity normal to the film": {"r²SCAN+rVV10": 1.9, "r²SCAN": 2.6, "PBEsol": 1.9, "LDA": 0.9, "methods_agree_on_the_sign": "yes"}, "the polar phase's e33, in C/m²": {"r²SCAN+rVV10": -0.53, "r²SCAN": -0.66, "PBEsol": -0.55, "LDA": -0.43, "methods_agree_on_the_sign": "yes"}, "the polar phase's d33 with its plane clamped, in pm/V": {"r²SCAN+rVV10": -2.07, "r²SCAN": -2.48, "PBEsol": -2.2, "LDA": -1.87, "methods_agree_on_the_sign": "yes"}, "the tetragonal phase's static permittivity normal to the film, with its fourfold axis in the film's plane": {"r²SCAN+rVV10": -14.0, "r²SCAN": -19.5, "methods_agree_on_the_sign": "yes"}}, "r²SCAN+rVV10_structure_of_the_polar_phase": {"cell_A": [[10.802, 0.0, 0.0], [0.0, 10.37, 0.0], [-0.005, 0.047, 10.125]], "fractional_positions": {"Nd": "0.9927 0.9978 0.9968; 0.7593 0.4957 0.7479", "Zr": "0.9865 0.9923 0.5001; 0.0193 0.7524 0.7456; 0.0190 0.7548 0.2482; 0.9884 0.4912 0.0004; 0.9846 0.4934 0.4968; 0.0129 0.2585 0.7500; 0.0152 0.2616 0.2528; 0.7654 0.9897 0.7441; 0.7656 0.9970 0.2557; 0.7408 0.7691 0.0201; 0.7369 0.7601 0.4966; 0.7645 0.4925 0.2471; 0.7330 0.2549 0.9998; 0.7342 0.2546 0.4974; 0.4854 0.9918 0.9984; 0.4836 0.9947 0.4968; 0.4981 0.7623 0.7418; 0.5136 0.7561 0.2488; 0.4862 0.4903 0.0052; 0.4882 0.4882 0.5049; 0.5125 0.2516 0.7505; 0.5144 0.2571 0.2502; 0.2594 0.9925 0.7507; 0.2653 0.9934 0.2484; 0.2384 0.7533 0.9988; 0.2355 0.7568 0.4976; 0.2659 0.4874 0.7491; 0.2674 0.4924 0.2536; 0.2340 0.2610 0.0051; 0.2339 0.2550 0.5003", "O": "0.8492 0.8472 0.8703; 0.8917 0.8580 0.6251; 0.8611 0.8632 0.3788; 0.8799 0.8503 0.1343; 0.9419 0.5942 0.8250; 0.8302 0.6020 0.5584; 0.9348 0.5906 0.3141; 0.8126 0.5895 0.0578; 0.8686 0.3444 0.8804; 0.8897 0.3581 0.6214; 0.8581 0.3616 0.3754; 0.8903 0.3661 0.1296; 0.9244 0.0916 0.7997; 0.8126 0.0866 0.5637; 0.9326 0.0955 0.3234; 0.8103 0.0995 0.0842; 0.6070 0.8570 0.8794; 0.6343 0.8850 0.6268; 0.6077 0.8873 0.3770; 0.6368 0.8987 0.1293; 0.5871 0.6407 0.6010; 0.6845 0.6594 0.3222; 0.5751 0.6534 0.0766; 0.6044 0.3797 0.8794; 0.6305 0.3748 0.6193; 0.6114 0.3928 0.3725; 0.6388 0.3881 0.1256; 0.6751 0.1426 0.8309; 0.5675 0.1481 0.5774; 0.6769 0.1564 0.3266; 0.5618 0.1562 0.0758; 0.3589 0.8590 0.8715; 0.3842 0.8612 0.6191; 0.3589 0.8595 0.3711; 0.3939 0.8589 0.1213; 0.4505 0.5937 0.8313; 0.3303 0.5998 0.5822; 0.4353 0.5962 0.3327; 0.3251 0.5947 0.0803; 0.3598 0.3601 0.8766; 0.3884 0.3581 0.6269; 0.3628 0.3607 0.3788; 0.3872 0.3581 0.1283; 0.4289 0.0881 0.8230; 0.3172 0.0949 0.5768; 0.4305 0.0944 0.3252; 0.3177 0.0907 0.0725; 0.1195 0.8759 0.8653; 0.1400 0.8907 0.6192; 0.1094 0.8890 0.3735; 0.1486 0.8812 0.1284; 0.1915 0.6481 0.8256; 0.0764 0.6526 0.5734; 0.1833 0.6539 0.3264; 0.0688 0.6580 0.0717; 0.1135 0.3878 0.8768; 0.1406 0.3893 0.6269; 0.1125 0.3903 0.3769; 0.1421 0.4023 0.1271; 0.1735 0.1480 0.8342; 0.0681 0.1572 0.5727; 0.1833 0.1555 0.3266; 0.0746 0.1764 0.0840"}}, "notes_on_the_results": {"doubts": ["In every method the tetragonal cell has distorted with the cell's own period, and only 8 to 11% of the Hf and Zr that could have eight bonds keep them. That can halve its permittivity."]}, "run_times": ["one phase's search with PET-MAD, and its r²SCAN+rVV10 relaxations in our DFT code, 6 runs (95 atoms): 711 to 2,931 s each on 8 vCPUs (AMD EPYC).", "one phase's r²SCAN+rVV10 relaxations in our DFT code as a clamped film, with starts and steps from PET-MAD, 3 runs (95 atoms): 153 to 442 s each on 8 vCPUs (AMD EPYC, Intel Xeon).", "r²SCAN+rVV10 relaxations and responses to fields and strains, for 3 phases, in our DFT code (95 atoms): 3,208 s on 16 vCPUs (Intel Xeon).", "the phases relaxed again in r²SCAN, in our DFT code, with steps from PET-MAD (95 atoms): 241 s on 8 vCPUs (Intel Xeon).", "r²SCAN relaxations and responses to fields and strains, for 3 phases, in our DFT code (95 atoms): 2,120 s on 16 vCPUs (Intel Xeon).", "the phases relaxed again in PBEsol, in our DFT code, with steps from PET-MAD (95 atoms): 496 s on 8 vCPUs (Intel Xeon).", "PBEsol relaxations and responses to fields and strains, for 2 phases, in our DFT code (95 atoms): 802 s on 16 vCPUs (AMD EPYC).", "the phases relaxed again in LDA, in our DFT code, with steps from PET-MAD (95 atoms): 291 s on 8 vCPUs (Intel Xeon).", "LDA relaxations and responses to fields and strains, for 2 phases, in our DFT code (95 atoms): 717 s on 16 vCPUs (AMD EPYC).", "HSE06 single points in our DFT code, with a search for lower electronic states (95 atoms): 27 s on one H100."]}